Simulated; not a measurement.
{"formula": "AgIn3P2Se2", "space_group": "P-4m2", "property": "point defect", "of": {"defect": "Se on P's site"}, "method": {"name": "r²SCAN+rVV10 supercell at one k-point, searched from several starting structures in PBEsol, corrected for its size, and set against HSE06's band edges", "program": "VASP 6.6.1, with our DFT code for the band edges and the permittivity, and pydefect 0.10.1 for the correction"}, "notes": ["Charges from +1 to −1 were calculated, in a supercell of 64 atoms whose images lie 11.8 Å apart. There, at one mean-value k-point, away from Γ, VASP relaxed eleven defect structures with PBEsol, and then, with r²SCAN+rVV10, the best at each charge that the defect held. A relaxation stops, often at its first step in the second functional, once it is predicted to gain under 4 meV more in the first or 8 meV in the second, and that gain is counted. One that runs out of steps may have up to 50 meV left. The size correction (after Kumagai and Oba) uses a static permittivity of 10.3 to 11.2 by axis, from our DFT code's perturbation theory with r²SCAN. That functional gives this crystal a direct gap of only 0.47 eV, so the permittivity is a rough one, from a coarse k-mesh that avoids the points of high symmetry.", "Only the nearest neighbours are listed, so longer bonds may be left out.", "The remaining notes are on the crystal's structure and ground state.", "r²SCAN+rVV10 puts Cu's and Ag's filled d levels too high, so such a compound's gap is typically 0.6 to 1.1 eV too narrow, and can close."], "caution": "Some of these results are doubtful; see the notes after them.", "values": {"host_band_gap_eV": 0.94, "stable_charges": [1, 0], "transition_levels": [{"charges": "+1/0", "above_valence_band_eV": 0.93, "below_conduction_band_eV": 0.01, "kind": "shallow donor"}], "formation_energy_with_fermi_level_at_valence_band_top_eV": {"+1": -0.44, "0": 0.49}, "formation_energy_with_fermi_level_in_mid_gap_eV": 0.03, "growth_for_these_energies": {"favours_the_defect": "most", "chemical_potentials_from_elements_at_0_K_eV": {"Se": -0.7, "P": -0.06}, "in_equilibrium_with": ["the phases into which the crystal would decompose, in its place", "elemental Ag", "solid AgP₂ from the Materials Project", "solid InP from the Materials Project", "solid AgIn₅Se₈ (structure by analogy)"]}}, "structure": {"cell": {"a": 4.175, "c": 12.172}, "sites": [["Ag", "1a", 0, 0, 0], ["In", "1d", 0, 0, 0.5], ["In", "2f", 0.5, 0.5, 0.2597], ["P", "2g", 0, 0.5, 0.3795], ["Se", "2g", 0, 0.5, 0.8686]], "relaxed_in": "r²SCAN+rVV10", "starting_structure": "a calculated one, made by putting other elements into a structure from the Materials Project or the Crystallography Open Database and relaxing it with the learned potential PET-OMat"}, "ground_state": {"method": "r²SCAN+rVV10", "program": "our DFT code", "energy_above_hull_meV_per_atom": 12, "magnetic_order": "none"}, "notes_on_the_results": {"notes": ["Aligned by the mean electrostatic potential, HSE06's valence-band top lies 0.33 eV below r²SCAN+rVV10's, and its conduction-band bottom 0.18 eV above r²SCAN+rVV10's, whose gap is 0.42 eV with the supercell's settings. Unless it is said below, a deep level stays put while those edges move, so its depth changes by that edge's shift.", "The level (+1/0) is shallow: no deeper state of its electron was found by a search that began in PBEsol, and a hydrogen-like model with a calculated band mass of 0.091 free-electron masses binds it by roughly 0.01 eV.", "At a charge of +1, it has 4 In at 2.71 Å, where P had 4 In at 2.55 Å.", "These energies put the crystal 12 meV per atom above its competing phases of other formulas, which is within the functional's error, so it is taken as level with them, which narrows the chemical potentials' range or fixes them.", "At a charge of −1 the extra electrons spread widely from each of the search's usual starting structures that settled in PBEsol, whose conduction band lies too low. So four distorted starting structures were relaxed again at a k-point where that band lies 0.66 eV higher. The lowest structure that kept those electrons localised was relaxed in r²SCAN+rVV10 at the usual k-point, and kept them there too.", "With the Fermi level at the valence-band top, the formation energy is 3.12 eV at a charge of −1. By these runs that charge is never stable, and in a larger cell the defect may not keep it.", "With the Fermi level less than 0.44 eV above the valence-band top its energy is below zero, so it would form until it had pushed the Fermi level back."], "on_the_method": {"known_error": "This sort of defect wasn't checked systematically, but donors' levels deeper than 0.1 eV were 0.4 eV from measured ones on average, and anion vacancies' 0.6 eV; formation energies were 0.5 eV off for Schottky and Frenkel pairs, nearly all in halides, and a like calculation of neutral oxygen vacancies was 0.8 eV off."}}, "run_times": {"this_property": ["Our DFT code, r²SCAN single point, 2 runs (8 atoms): 8 s (50 k-points) and 14 s (243 k-points) on 4 vCPUs (AMD EPYC).", "Our DFT code, r²SCAN single point with band energies, 2 runs (8 atoms, 128 k-points): 12 s (bands at 3 k-points) and 20 s (bands at 78 k-points) on 4 vCPUs (AMD EPYC).", "Our DFT code, HSE06 single point, 2 runs (8 atoms, 147 k-points): 49 to 68 s each on 16 vCPUs (AMD EPYC).", "Our DFT code, r²SCAN single point with band energies (8 atoms, 147 k-points, bands at 4 k-points): 12 s on 4 vCPUs (AMD EPYC).", "Our DFT code, r²SCAN DFPT permittivity and Born charges with their ground state (8 atoms, 36 k-points): 3.8 min on 4 vCPUs (AMD EPYC).", "Our DFT code, r²SCAN DFPT Γ-point phonons with their ground state (8 atoms, 36 k-points): 12 min on 4 vCPUs (AMD EPYC).", "pydefect, finite-size charge corrections, 11 runs: 2 to 3 s each on 4 vCPUs, summing to 25 s.", "Its runs, timed or not, include those on the perfect crystal, and any on an element, but not those behind its hull of competing phases."]}}